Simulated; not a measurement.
{"formula": "FeGaCl5", "space_group": "C2/c", "property": "magnetic ordering temperature, exchange couplings and magnons", "method": {"name": "r²SCAN+U+rVV10 (U = 2.5 eV on Fe) fit to collinear orders' energies, with a classical Monte Carlo", "program": "The DFT code and UppASD 6.0.2", "known_error": "On oxides and fluorides with a U it was mostly too low, and came within a quarter of the measured ordering temperature for 7 of 9 in our first test but only 1 of 11 in a second, where it gave 0.1 to 2 times the measured one, and it was far too high for a ferromagnetic iodide."}, "notes": ["These values belong to the calculated collinear order, which may well not be the real one, and another order would have others.", "The couplings are from the energies of collinear orders, with the relaxed crystal held. 16 runs were made, in cells of up to 28 atoms. The k-meshes have 16 to 30 points.", "The magnons are from linear spin-wave theory without anisotropy.", "The Curie–Weiss temperature is much rougher than an ordering temperature, and can have the wrong sign where couplings compete.", "A coupling's neighbours are the number of such pairs that an atom of its first site has, on average.", "With the same couplings, quantum spins S would have mean-field and Curie–Weiss temperatures (S + 1)/S times as large as these classical ones.", "With a U the couplings and magnons may still be too strong. Classical spins order too low, which can hide that in the temperature.", "The remaining notes are on the crystal's structure and ground state.", "In our tests on five chlorides and bromides, the gap in r²SCAN with a U was up to 1.5 eV too narrow.", "r²SCAN+U+rVV10 can choose the wrong magnetic order, or give one to a crystal that really has none."], "caution": "Some of these results are doubtful; see the notes after them.", "values": {"neel_temperature_K": null, "mean_field_temperature_K": 82, "curie_weiss_temperature_K": -84, "model_keeps_the_order": true, "magnon_bandwidth_meV": 11, "fastest_magnon_speed_km_per_s": 7.1, "slowest_magnon_speed_km_per_s": 0.78, "mean_spins_with_what_they_induce_μB": {"Fe": 4.0}, "chief_couplings": [{"pair": "Fe–Fe", "distance_Å": 4.38, "neighbours": 2, "spins": "opposed", "J_meV": -10.5}, {"pair": "Fe–Fe", "distance_Å": 6.77, "neighbours": 2, "spins": "parallel", "J_meV": -0.13}, {"pair": "Fe–Fe", "distance_Å": 7.2, "neighbours": 4, "spins": "opposed", "J_meV": -0.11}, {"pair": "Fe–Fe", "distance_Å": 7.49, "neighbours": 2, "spins": "opposed", "J_meV": -0.03}, {"pair": "Fe–Fe", "distance_Å": 8.76, "neighbours": 2, "spins": "parallel", "J_meV": -0.03}]}, "structure": {"cell": {"a": 7.948, "b": 10.96, "c": 8.755, "beta": 112.19}, "sites": [["Fe", "4a", 0, 0, 0], ["Ga", "4e", 0, 0.304, 0.25], ["Cl", "4e", 0, 0.9144, 0.25], ["Cl", "8f", 0.1564, 0.1931, 0.1431], ["Cl", "8f", 0.1768, 0.421, 0.4496]], "relaxed_in": "r²SCAN+U+rVV10 (U = 2.5 eV on Fe)", "starting_structure": "a calculated one from the Alexandria database"}, "ground_state": {"method": "r²SCAN+U+rVV10", "program": "dft", "energy_above_hull_meV_per_atom": 20, "magnetic_order": "antiferromagnetic"}, "notes_on_the_results": {"notes": ["They are fitted to E = −Σ J e·e over pairs of unit vectors, so a positive J favours parallel spins. There are 7 couplings, out to 8.8 Å, which take in those of longer bonds. Of the couplings, 2 are too small to tell from none, and taken as none. The fit misses the energies by 0.01 meV per spin, where those energies span 22 meV per spin.", "All of one atom's couplings add up to: Fe +21.2 meV. In such a sum each counts as positive where it favours this order. In the model, parallel spins lie 22 meV per spin above this order, with the structure held.", "In the model this order is stable against every small turn, so no spiral, canting or other order lies lower.", "In a classical Monte Carlo (UppASD) it orders at 12 K, against 82 K in mean field. Its couplings of over a twentieth of the strongest join the spins only into chains. The Monte Carlo's figure then rests on what little holds the order together, and on the shape of the sample that was simulated, so it isn't given as a value. Whether and where the real crystal orders would also depend on quantum fluctuations and on the anisotropy, which is left out."]}, "run_times": {"this_property": ["r²SCAN+U+rVV10 single point, 15 runs (spin-polarised): from 13 s (14 atoms, 30 k-points) to 48 s (28 atoms, 18 k-points) on 16 vCPUs, summing to 7.3 min.", "r²SCAN+U+rVV10 single point (14 atoms, 30 k-points, spin-polarised): 34 s on 4 vCPUs (Intel Xeon).", "UppASD, classical Heisenberg Monte Carlo temperature scan with the model's ground state and spin waves (2 spins and 12 couplings per cell, supercells of some thousands of spins): 17 s on 16 vCPUs (AMD EPYC).", "Together these used 2.1 vCPU-hours."]}}